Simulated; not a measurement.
{"formula": "Zn4V2O9", "space_group": "P-3c1", "property": "relaxed structure and formation energy", "method": {"name": "r²SCAN", "program": "dft", "known_error": "On oxides and halides in our tests, it missed measured formation enthalpies by 0.07 eV per atom and volumes by 1% on average. Its competing phases and elements may have used any of our builds. Put on one zero, their energies agreed within 0.13 meV per atom in nine of ten, but about one magnetic run in fifty ended in another state."}, "notes": ["A learned potential took the relaxation's first steps, and DFT finished it. No distortion of lower symmetry was looked for, except any that an order of spins or orbitals brings, so the crystal may be unstable against one.", "The hull is built from a list of measured and predicted phases of these elements, in the same method. Most of those were relaxed by a learned potential and then loosely by DFT, which in a few left the potential's cell as it was.", "In our tests the cohesive energies of 22 transition metals missed by 0.4 eV per atom on average, and a compound carries its elements' errors in proportion.", "A label such as Zn1 counts that element's sites, in the structure's order.", "The formation energy is relative to hcp Zn, bcc V and O₂ molecules.", "The gap in r²SCAN is typically 20 to 30% too narrow, by our tests."], "structure": {"cell": {"a": 5.062, "c": 13.608}, "sites": [["Zn", "4d", "1/3", "2/3", 0.0181], ["Zn", "4d", "1/3", "2/3", 0.2943], ["V", "4c", 0, 0, 0.1413], ["O", "6f", 0.2783, 0, 0.25], ["O", "12g", 0.0206, 0.3244, 0.914]], "relaxed_in": "r²SCAN", "before_relaxation": {"source": "a calculated one from the Alexandria database", "space_group": "P-3c1", "cell": {"a": 5.145, "c": 13.856}, "sites": [["Zn", "4d", "1/3", "2/3", 0.0188], ["Zn", "4d", "1/3", "2/3", 0.2953], ["V", "4c", 0, 0, 0.1422], ["O", "6f", 0.2778, 0, 0.25], ["O", "12g", 0.0211, 0.3251, 0.914]]}}, "values": {"formation_energy_eV_per_atom": -2.02, "energy_above_hull_meV_per_atom": 62, "cohesive_energy_eV_per_atom": 4.74, "band_gap_eV": 1.64, "gap_is_direct": true, "least_direct_gap_eV": 1.64, "density_g_per_cm3": 5.58, "volume_Å3_per_atom": 10.07, "magnetic_order": "none", "dimensions_of_bonding": 3, "is_polar": false, "nearest_neighbours_Å": {"V–O": 1.76, "Zn–O": 1.94}, "neighbours": {"Zn1": "6 O (3 at 2.04 and 3 at 2.18 Å) [ZnO₆ octahedron, angles 82 to 101°]", "Zn2": "6 O (3 at 1.94 and 3 at 2.33 Å) [ZnO₆ octahedron, uneven bonds, angles 76 to 111°]", "V": "6 O (3 at 1.76 and 3 at 2.04 Å) [VO₆ octahedron, uneven bonds, angles 73 to 103°]", "O1": "2 Zn at 1.94 Å and 2 V at 2.04 Å", "O2": "1 V at 1.76 Å and 3 Zn (1 at 2.04, 1 at 2.18 and 1 at 2.33 Å)"}, "shortest_distances_of_other_pairs_Å": {"V–V": 2.96, "Zn–Zn": 2.96, "Zn–V": 3.05}, "lowest_mixture_of_other_formulas": [{"formula": "Zn3V2O8", "space_group": "Cmce", "share_of_atoms": 0.867, "formation_energy_eV_per_atom": -2.151, "structure_is_from": "the Materials Project"}, {"formula": "ZnO", "space_group": "P6_3mc", "share_of_atoms": 0.133, "formation_energy_eV_per_atom": -1.636, "structure_is_from": "the Materials Project"}], "energy_above_that_mixture_meV_per_atom": 62}, "measured": ["Measured on V2Zn4O9 (P21): volume 12.17 Å³/atom (diffraction)."], "notes_on_the_results": {"notes": ["Through its 6 O, Zn1 shares a face with 1 Zn, edges with 3 Zn, and corners with 3 Zn (Zn–O–Zn 125°) and 6 V. Through its 6 O, Zn2 shares a face with 1 Zn, edges with 3 V, and corners with 6 Zn (Zn–O–Zn 109 to 125°) and 3 V. Through its 6 O, V shares a face with 1 V, edges with 3 Zn, and corners with 9 Zn.", "Another structure of this formula, a measured one (COD 2002364) in space group P2_1, lies 54 meV per atom below the crystal. That structure has a formation energy of −2.074 eV per atom and 12.0 Å³ per atom, and is listed with 60 atoms in its primitive cell. On its own mesh of k-points, that structure's gap is 2.7 eV in r²SCAN.", "No moments survive from a start with parallel spins.", "The band gap is direct, at Γ."]}, "run_times": {"relaxation_and_ground_state": ["The learned potential PET-OMat, first guess at the structure, which DFT may not use (30 atoms): 13 s on 4 vCPUs (Intel Xeon).", "r²SCAN single point (30 atoms, 36 k-points, spin-polarised): 20 s on 4 vCPUs (AMD EPYC).", "r²SCAN single point (30 atoms, 144 k-points): 5 s on 16 vCPUs (AMD EPYC).", "r²SCAN relaxation (30 atoms, 36 k-points, 7 steps): 12 s on 16 vCPUs (AMD EPYC).", "r²SCAN single point with band energies (30 atoms, 36 k-points, bands at 48 k-points): 10 s on 16 vCPUs (AMD EPYC).", "r²SCAN single point with band energies (30 atoms, 36 k-points, bands at 4 k-points): 12 s on 4 vCPUs (AMD EPYC).", "Together these used 10 vCPU-minutes."]}}